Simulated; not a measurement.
{"material": "amorphous In₀.₆Ga₀.₄O₁.₅ on GaN", "family": "amorphous insulators on GaN and silicon carbide", "design": {"channel": "GaN", "host": "In", "guest": "Ga", "share": 0.4, "nitrogen": 0}, "what": "one periodic stack of amorphous In₀.₆Ga₀.₄O₁.₅ and GaN(0001), with two interfaces", "formula": "Ga140In30H18N120O84", "method": "Quenched from the melt with the learned potential PET-MAD, and partly relaxed in r²SCAN with the channel's inner planes held. The barriers use this stack's line-up, HSE06 edges for the channel, and dielectric-dependent PBE0 edges for the vibrating glass. The channel is two mirrored halves, whose backs are capped with hydrogen and face each other across a gap.", "check_against_measurements": {"summary": "Barriers for holes were compared with 18 photoemission values from three groups, mostly of simple oxides on GaN. A change of insulator within one group's values was 0.63 eV off, against 1.03 eV for predicting no change, but among the metal oxides alone it was hardly better than predicting no change. Barriers for electrons failed the same check (1.6 eV off, no better than no change), and oxynitrides, the interface's own dipole and the other properties are unchecked.", "properties": {"barrier for holes": {"bar": "missed, with an error in a change of 0.63 eV, where 0.5 was allowed and predicting no change gives 1.03", "least_change_taken_as_resolved": "0.65 eV"}}, "failed": {"barrier for electrons": "an error in a change of 1.63 eV, against a bar of 0.50 and 1.60 for predicting no change"}}, "known_limit": "Against 12 measured cases on GaN and SiC, ten of this method's conduction edges were within about 0.8 eV, as often high as low. MgO's was about 3 eV too low, and that of an oxide of Al and Ti 1.5 eV too high. So a change in the barrier for electrons between insulators was no better than predicting none.", "caveats": ["By our own rule, a cell is partly crystallised if its cations' strongest Bragg peak is over half a perfect crystal's. Glassy ones have 0.15 to 0.4 of it, and some lie between.", "The hybrid's gaps of these glasses can miss those of real films by about 2 eV either way. Silica's is 9.9 eV against a measured 8.9 (Afanas'ev and Stesmans, 2000), and MgO's barriers on GaN are 2.3 eV for holes and 0.1 for electrons, against a measured 1.2 and 2.8 (Supardan and colleagues, 2019)."], "quench_ps": 13.8, "partly_crystallised": false, "strongest_bragg_peak_of_the_cations": 0.393, "barriers_ev": {"electrons": -1.448, "holes": 1.463}, "r2scan_gap_at_one_k_point_ev": 1.324, "largest_force_left_ev_angstrom": 0.055, "structure_from_learned_potential": {"lattice_angstrom": [[9.567, 5.524, 0.0], [-9.567, 5.524, 0.0], [0.0, 0.0, 46.598]], "sites_fractional": [["Ga", 0.9916, 0.4967, 0.6024], ["Ga", 0.1606, 0.8302, 0.6026], ["Ga", 0.9903, 0.9948, 0.6008], ["Ga", 0.162, 0.332, 0.6022], ["Ga", 0.3261, 0.6641, 0.6032], ["Ga", 0.3272, 0.162, 0.6015], ["Ga", 0.4933, 0.4956, 0.604], ["Ga", 0.661, 0.8303, 0.6019], ["Ga", 0.4956, 0.9972, 0.6018], ["Ga", 0.661, 0.3305, 0.6024], ["Ga", 0.8253, 0.6612, 0.6027], ["Ga", 0.8281, 0.1631, 0.6023], ["N", 0.1605, 0.6635, 0.5886], ["N", 0.3285, 0.9966, 0.5881], ["N", 0.1608, 0.1628, 0.5883], ["N", 0.3299, 0.4995, 0.5889], ["N", 0.4937, 0.8298, 0.5887], ["N", 0.4939, 0.3302, 0.5889], ["N", 0.6587, 0.6622, 0.5888], ["N", 0.8255, 0.9963, 0.5873], ["N", 0.6614, 0.1646, 0.5884], ["N", 0.8256, 0.4958, 0.5878], ["N", 0.9931, 0.8281, 0.5887], ["N", 0.9945, 0.3309, 0.5887], ["Ga", 0.1661, 0.6664, 0.5469], ["Ga", 0.3327, 0.9995, 0.5465], ["Ga", 0.166, 0.1664, 0.5465], ["Ga", 0.3334, 0.5004, 0.5471], ["Ga", 0.4991, 0.8328, 0.5468], ["Ga", 0.4997, 0.3335, 0.5469], ["Ga", 0.6654, 0.6657, 0.547], ["Ga", 0.832, 0.9996, 0.5461], ["Ga", 0.6662, 0.1667, 0.5467], ["Ga", 0.8325, 0.4995, 0.5465], ["Ga", 0.999, 0.8321, 0.5468], ["Ga", 0.9994, 0.3332, 0.5468], ["N", 0.0, 0.5, 0.5327], ["N", 0.1667, 0.8333, 0.5327], ["N", 0.0, 0.0, 0.5327], ["N", 0.1667, 0.3333, 0.5327], ["N", 0.3333, 0.6667, 0.5327], ["N", 0.3333, 0.1667, 0.5327], ["N", 0.5, 0.5, 0.5327], ["N", 0.6667, 0.8333, 0.5327], ["N", 0.5, 0.0, 0.5327], ["N", 0.6667, 0.3333, 0.5327], ["N", 0.8333, 0.6667, 0.5327], ["N", 0.8333, 0.1667, 0.5327], ["Ga", 0.0, 0.5, 0.4907], ["Ga", 0.1667, 0.8333, 0.4907], ["Ga", 0.0, 0.0, 0.4907], ["Ga", 0.1667, 0.3333, 0.4907], ["Ga", 0.3333, 0.6667, 0.4907], ["Ga", 0.3333, 0.1667, 0.4907], ["Ga", 0.5, 0.5, 0.4907], ["Ga", 0.6667, 0.8333, 0.4907], ["Ga", 0.5, 0.0, 0.4907], ["Ga", 0.6667, 0.3333, 0.4907], ["Ga", 0.8333, 0.6667, 0.4907], ["Ga", 0.8333, 0.1667, 0.4907], ["N", 0.1667, 0.6667, 0.4769], ["N", 0.3333, 1.0, 0.4769], ["N", 0.1667, 0.1667, 0.4769], ["N", 0.3333, 0.5, 0.4769], ["N", 0.5, 0.8333, 0.4769], ["N", 0.5, 0.3333, 0.4769], ["N", 0.6667, 0.6667, 0.4769], ["N", 0.8333, 1.0, 0.4769], ["N", 0.6667, 0.1667, 0.4769], ["N", 0.8333, 0.5, 0.4769], ["N", 0.0, 0.8333, 0.4769], ["N", 1.0, 0.3333, 0.4769], ["Ga", 0.1667, 0.6667, 0.4349], ["Ga", 0.3333, 1.0, 0.4349], ["Ga", 0.1667, 0.1667, 0.4349], ["Ga", 0.3333, 0.5, 0.4349], ["Ga", 0.5, 0.8333, 0.4349], ["Ga", 0.5, 0.3333, 0.4349], ["Ga", 0.6667, 0.6667, 0.4349], ["Ga", 0.8333, 1.0, 0.4349], ["Ga", 0.6667, 0.1667, 0.4349], ["Ga", 0.8333, 0.5, 0.4349], ["Ga", 0.0, 0.8333, 0.4349], ["Ga", 1.0, 0.3333, 0.4349], ["N", 0.0, 0.5, 0.4212], ["N", 0.1667, 0.8333, 0.4212], ["N", 0.0, 0.0, 0.4212], ["N", 0.1667, 0.3333, 0.4212], ["N", 0.3333, 0.6667, 0.4212], ["N", 0.3333, 0.1667, 0.4212], ["N", 0.5, 0.5, 0.4212], ["N", 0.6667, 0.8333, 0.4212], ["N", 0.5, 0.0, 0.4212], ["N", 0.6667, 0.3333, 0.4212], ["N", 0.8333, 0.6667, 0.4212], ["N", 0.8333, 0.1667, 0.4212], ["Ga", 0.0, 0.5, 0.3792], ["Ga", 0.1667, 0.8333, 0.3792], ["Ga", 0.0, 0.0, 0.3792], ["Ga", 0.1667, 0.3333, 0.3792], ["Ga", 0.3333, 0.6667, 0.3792], ["Ga", 0.3333, 0.1667, 0.3792], ["Ga", 0.5, 0.5, 0.3792], ["Ga", 0.6667, 0.8333, 0.3792], ["Ga", 0.5, 0.0, 0.3792], ["Ga", 0.6667, 0.3333, 0.3792], ["Ga", 0.8333, 0.6667, 0.3792], ["Ga", 0.8333, 0.1667, 0.3792], ["N", 0.1667, 0.6667, 0.3654], ["N", 0.3333, 1.0, 0.3654], ["N", 0.1667, 0.1667, 0.3654], ["N", 0.3333, 0.5, 0.3654], ["N", 0.5, 0.8333, 0.3654], ["N", 0.5, 0.3333, 0.3654], ["N", 0.6667, 0.6667, 0.3654], ["N", 0.8333, 1.0, 0.3654], ["N", 0.6667, 0.1667, 0.3654], ["N", 0.8333, 0.5, 0.3654], ["N", 0.0, 0.8333, 0.3654], ["N", 1.0, 0.3333, 0.3654], ["H", 0.3333, 1.0, 0.3436], ["H", 0.1667, 0.1667, 0.3436], ["H", 0.3333, 0.5, 0.3436], ["H", 0.5, 0.8333, 0.3436], ["H", 0.6667, 0.6667, 0.3436], ["H", 0.6667, 0.1667, 0.3436], ["H", 0.8333, 0.5, 0.3436], ["H", 0.0, 0.8333, 0.3436], ["H", 1.0, 0.3333, 0.3436], ["Ga", 0.0135, 0.506, 0.9994], ["Ga", 0.1736, 0.8397, 0.0013], ["Ga", 0.0079, 0.0053, 0.9998], ["Ga", 0.1744, 0.3365, 0.0007], ["Ga", 0.3459, 0.6782, 0.0017], ["Ga", 0.3441, 0.1748, 0.0009], ["Ga", 0.5061, 0.5058, 0.9991], ["Ga", 0.6767, 0.841, 0.9991], ["Ga", 0.5068, 0.01, 0.9999], ["Ga", 0.6748, 0.3406, 0.9991], ["Ga", 0.8387, 0.671, 0.9983], ["Ga", 0.8409, 0.1715, 0.9992], ["N", 0.1745, 0.6722, 0.0141], ["N", 0.3402, 0.0063, 0.0144], ["N", 0.1752, 0.1707, 0.0145], ["N", 0.3405, 0.5069, 0.0137], ["N", 0.5107, 0.8448, 0.0142], ["N", 0.51, 0.3417, 0.0141], ["N", 0.6731, 0.6716, 0.0129], ["N", 0.8422, 0.007, 0.0137], ["N", 0.6752, 0.1745, 0.0133], ["N", 0.844, 0.5056, 0.0124], ["N", 0.0029, 0.8359, 0.0136], ["N", 0.0078, 0.3387, 0.0137], ["Ga", 0.1673, 0.6669, 0.0558], ["Ga", 0.3346, 0.0009, 0.0559], ["Ga", 0.1676, 0.1667, 0.0558], ["Ga", 0.3344, 0.5007, 0.0555], ["Ga", 0.5021, 0.8356, 0.0556], ["Ga", 0.5016, 0.3347, 0.0556], ["Ga", 0.6674, 0.6671, 0.0549], ["Ga", 0.8344, 0.0008, 0.0552], ["Ga", 0.6682, 0.168, 0.0552], ["Ga", 0.8349, 0.5009, 0.0548], ["Ga", 0.9997, 0.8334, 0.0553], ["Ga", 0.0009, 0.3339, 0.0554], ["N", 0.0, 0.5, 0.0695], ["N", 0.1667, 0.8333, 0.0695], ["N", 0.0, 0.0, 0.0695], ["N", 0.1667, 0.3333, 0.0695], ["N", 0.3333, 0.6667, 0.0695], ["N", 0.3333, 0.1667, 0.0695], ["N", 0.5, 0.5, 0.0695], ["N", 0.6667, 0.8333, 0.0695], ["N", 0.5, 0.0, 0.0695], ["N", 0.6667, 0.3333, 0.0695], ["N", 0.8333, 0.6667, 0.0695], ["N", 0.8333, 0.1667, 0.0695], ["Ga", 0.0, 0.5, 0.1115], ["Ga", 0.1667, 0.8333, 0.1115], ["Ga", 0.0, 0.0, 0.1115], ["Ga", 0.1667, 0.3333, 0.1115], ["Ga", 0.3333, 0.6667, 0.1115], ["Ga", 0.3333, 0.1667, 0.1115], ["Ga", 0.5, 0.5, 0.1115], ["Ga", 0.6667, 0.8333, 0.1115], ["Ga", 0.5, 0.0, 0.1115], ["Ga", 0.6667, 0.3333, 0.1115], ["Ga", 0.8333, 0.6667, 0.1115], ["Ga", 0.8333, 0.1667, 0.1115], ["N", 0.1667, 0.6667, 0.1252], ["N", 0.3333, 1.0, 0.1252], ["N", 0.1667, 0.1667, 0.1252], ["N", 0.3333, 0.5, 0.1252], ["N", 0.5, 0.8333, 0.1252], ["N", 0.5, 0.3333, 0.1252], ["N", 0.6667, 0.6667, 0.1252], ["N", 0.8333, 1.0, 0.1252], ["N", 0.6667, 0.1667, 0.1252], ["N", 0.8333, 0.5, 0.1252], ["N", 0.0, 0.8333, 0.1252], ["N", 1.0, 0.3333, 0.1252], ["Ga", 0.1667, 0.6667, 0.1672], ["Ga", 0.3333, 1.0, 0.1672], ["Ga", 0.1667, 0.1667, 0.1672], ["Ga", 0.3333, 0.5, 0.1672], ["Ga", 0.5, 0.8333, 0.1672], ["Ga", 0.5, 0.3333, 0.1672], ["Ga", 0.6667, 0.6667, 0.1672], ["Ga", 0.8333, 1.0, 0.1672], ["Ga", 0.6667, 0.1667, 0.1672], ["Ga", 0.8333, 0.5, 0.1672], ["Ga", 0.0, 0.8333, 0.1672], ["Ga", 1.0, 0.3333, 0.1672], ["N", 0.0, 0.5, 0.1809], ["N", 0.1667, 0.8333, 0.1809], ["N", 0.0, 0.0, 0.1809], ["N", 0.1667, 0.3333, 0.1809], ["N", 0.3333, 0.6667, 0.1809], ["N", 0.3333, 0.1667, 0.1809], ["N", 0.5, 0.5, 0.1809], ["N", 0.6667, 0.8333, 0.1809], ["N", 0.5, 0.0, 0.1809], ["N", 0.6667, 0.3333, 0.1809], ["N", 0.8333, 0.6667, 0.1809], ["N", 0.8333, 0.1667, 0.1809], ["Ga", 0.0, 0.5, 0.2229], ["Ga", 0.1667, 0.8333, 0.2229], ["Ga", 0.0, 0.0, 0.2229], ["Ga", 0.1667, 0.3333, 0.2229], ["Ga", 0.3333, 0.6667, 0.2229], ["Ga", 0.3333, 0.1667, 0.2229], ["Ga", 0.5, 0.5, 0.2229], ["Ga", 0.6667, 0.8333, 0.2229], ["Ga", 0.5, 0.0, 0.2229], ["Ga", 0.6667, 0.3333, 0.2229], ["Ga", 0.8333, 0.6667, 0.2229], ["Ga", 0.8333, 0.1667, 0.2229], ["N", 0.1667, 0.6667, 0.2367], ["N", 0.3333, 1.0, 0.2367], ["N", 0.1667, 0.1667, 0.2367], ["N", 0.3333, 0.5, 0.2367], ["N", 0.5, 0.8333, 0.2367], ["N", 0.5, 0.3333, 0.2367], ["N", 0.6667, 0.6667, 0.2367], ["N", 0.8333, 1.0, 0.2367], ["N", 0.6667, 0.1667, 0.2367], ["N", 0.8333, 0.5, 0.2367], ["N", 0.0, 0.8333, 0.2367], ["N", 1.0, 0.3333, 0.2367], ["H", 0.3333, 1.0, 0.2586], ["H", 0.1667, 0.1667, 0.2586], ["H", 0.3333, 0.5, 0.2586], ["H", 0.5, 0.8333, 0.2586], ["H", 0.6667, 0.6667, 0.2586], ["H", 0.6667, 0.1667, 0.2586], ["H", 0.8333, 0.5, 0.2586], ["H", 0.0, 0.8333, 0.2586], ["H", 1.0, 0.3333, 0.2586], ["O", 0.0462, 0.5194, 0.958], ["Ga", 0.7875, 0.4713, 0.7217], ["O", 0.6521, 0.6204, 0.832], ["O", 0.1089, 0.2802, 0.7404], ["O", 0.7987, 0.1656, 0.7413], ["O", 0.1779, 0.8477, 0.9624], ["In", 0.3282, 0.9953, 0.723], ["Ga", 0.5358, 0.8727, 0.9469], ["In", 0.9753, 0.8182, 0.7087], ["O", 0.9028, 0.0331, 0.898], ["Ga", 0.3543, 0.5511, 0.7782], ["Ga", 0.8208, 0.4973, 0.662], ["In", 0.8292, 0.6094, 0.8204], ["O", 0.8064, 0.1392, 0.6411], ["O", 0.4136, 0.258, 0.8016], ["In", 0.1046, 0.6394, 0.7563], ["Ga", 0.5321, 0.5496, 0.8635], ["In", 0.1663, 0.762, 0.8273], ["O", 0.6241, 0.1497, 0.7992], ["In", 0.6656, 0.1652, 0.6683], ["In", 0.0225, 0.9314, 0.872], ["In", 0.3028, 0.4848, 0.6708], ["Ga", 0.3452, 0.3567, 0.9387], ["O", 0.3074, 0.1597, 0.7447], ["O", 0.8259, 0.6442, 0.7377], ["In", 0.4849, 0.8236, 0.6703], ["Ga", 0.7669, 0.1199, 0.8126], ["O", 0.4818, 0.4813, 0.6442], ["O", 0.3738, 0.0589, 0.9105], ["O", 0.9932, 0.9896, 0.7393], ["O", 0.6785, 0.8575, 0.9605], ["O", 0.7906, 0.1625, 0.8519], ["O", 0.2574, 0.6464, 0.8134], ["O", 0.5002, 0.3377, 0.9145], ["In", 0.2147, 0.4527, 0.8799], ["O", 0.7953, 0.6322, 0.6413], ["O", 0.1629, 0.0118, 0.6951], ["Ga", 0.9389, 0.1829, 0.874], ["O", 0.957, 0.6375, 0.6898], ["In", 0.8571, 0.3458, 0.9349], ["O", 0.132, 0.8338, 0.7439], ["O", 0.9664, 0.1415, 0.6913], ["O", 0.1869, 0.3336, 0.9615], ["O", 0.4844, 0.6517, 0.6888], ["Ga", 0.057, 0.2364, 0.7773], ["Ga", 0.1647, 0.1616, 0.7221], ["O", 0.1973, 0.6894, 0.9119], ["In", 0.0152, 0.1685, 0.9362], ["Ga", 0.4556, 0.3106, 0.7634], ["O", 0.4765, 0.4901, 0.7621], ["In", 0.2449, 0.2458, 0.8269], ["O", 0.9982, 0.3131, 0.9047], ["Ga", 0.3264, 0.9893, 0.6603], ["O", 0.1731, 0.8402, 0.642], ["O", 0.6086, 0.8602, 0.8449], ["In", 0.6684, 0.5339, 0.9312], ["O", 0.5161, 0.0236, 0.9598], ["O", 0.5058, 0.7066, 0.797], ["O", 0.6653, 0.4839, 0.6906], ["O", 0.6807, 0.3439, 0.9589], ["O", 0.8046, 0.3492, 0.6918], ["In", 0.8087, 0.9949, 0.7228], ["In", 0.1975, 0.0202, 0.9387], ["O", 0.9403, 0.4633, 0.7406], ["O", 0.0948, 0.2885, 0.8505], ["O", 0.0818, 0.1089, 0.7978], ["O", 0.8739, 0.527, 0.9102], ["O", 0.9307, 0.2708, 0.7972], ["Ga", 0.5272, 0.1883, 0.937], ["O", 0.0276, 0.0175, 0.9607], ["O", 0.8669, 0.1948, 0.9601], ["O", 0.9744, 0.5077, 0.6411], ["Ga", 0.7253, 0.8244, 0.8192], ["In", 0.3571, 0.8759, 0.8937], ["O", 0.3693, 0.1869, 0.9613], ["In", 0.137, 0.6589, 0.6682], ["O", 0.841, 0.7719, 0.7926], ["Ga", 0.2295, 0.5821, 0.9391], ["O", 0.1496, 0.5048, 0.6931], ["In", 0.0687, 0.4487, 0.8198], ["O", 0.3685, 0.711, 0.9623], ["Ga", 0.8193, 0.9942, 0.6611], ["Ga", 0.3627, 0.2065, 0.8846], ["O", 0.7317, 0.9627, 0.7936], ["Ga", 0.9529, 0.5666, 0.8744], ["In", 0.6972, 0.8587, 0.8849], ["O", 0.1697, 0.3287, 0.6411], ["O", 0.3153, 0.851, 0.6893], ["In", 0.6791, 0.666, 0.7588], ["O", 0.4863, 0.993, 0.642], ["O", 0.3068, 0.6625, 0.7558], ["O", 0.6774, 0.211, 0.9113], ["O", 0.4651, 0.1325, 0.6878], ["O", 0.2163, 0.3944, 0.7968], ["O", 0.2898, 0.2975, 0.692], ["O", 0.2253, 0.9341, 0.8017], ["In", 0.6605, 0.662, 0.6693], ["O", 0.6464, 0.8141, 0.7407], ["O", 0.3187, 0.1457, 0.6419], ["In", 0.0246, 0.6978, 0.9363], ["O", 0.0913, 0.5373, 0.8607], ["O", 0.9948, 0.731, 0.8533], ["O", 0.3617, 0.8724, 0.8487], ["O", 0.2146, 0.0864, 0.8574], ["O", 0.8547, 0.9044, 0.8496], ["O", 0.804, 0.4513, 0.85], ["In", 0.6842, 0.2595, 0.8692], ["In", 0.1362, 0.1472, 0.6621], ["O", 0.4846, 0.1773, 0.858], ["O", 0.0697, 0.8657, 0.9086], ["In", 0.5159, 0.8506, 0.7653], ["O", 0.3159, 0.6631, 0.6433], ["O", 0.8188, 0.8512, 0.6894], ["O", 0.2182, 0.2014, 0.9141], ["O", 0.5012, 0.4948, 0.9596], ["O", 0.3825, 0.3669, 0.8631], ["O", 0.4879, 0.01, 0.7506], ["O", 0.6713, 0.9933, 0.6878], ["O", 0.536, 0.8725, 0.9075], ["O", 0.3082, 0.4954, 0.919], ["O", 0.6282, 0.3301, 0.7491], ["In", 0.0611, 0.9323, 0.7768], ["Ga", 0.4263, 0.7399, 0.8342], ["O", 0.8386, 0.6576, 0.9584], ["In", 0.4802, 0.3193, 0.671], ["O", 0.6601, 0.8311, 0.6418], ["In", 0.4211, 0.0851, 0.8183], ["In", 0.9769, 0.3314, 0.7118], ["O", 0.6581, 0.3279, 0.6427], ["O", 0.969, 0.9959, 0.6399], ["Ga", 0.6562, 0.1807, 0.7579], ["O", 0.652, 0.6474, 0.8945], ["O", 0.0027, 0.6008, 0.8], ["O", 0.4003, 0.6099, 0.8616]]}, "structure_after_r2scan": {"lattice_angstrom": [[9.567, 5.524, 0.0], [-9.567, 5.524, 0.0], [0.0, 0.0, 46.598]], "sites_fractional": [["Ga", 0.9922, 0.4972, 0.6022], ["Ga", 0.1615, 0.8302, 0.6023], ["Ga", 0.9905, 0.9945, 0.6007], ["Ga", 0.1623, 0.3317, 0.602], ["Ga", 0.3263, 0.6636, 0.603], ["Ga", 0.3276, 0.1618, 0.6011], ["Ga", 0.4934, 0.4951, 0.6037], ["Ga", 0.6612, 0.8299, 0.6016], ["Ga", 0.4965, 0.9969, 0.6013], ["Ga", 0.6617, 0.3306, 0.6021], ["Ga", 0.8257, 0.6611, 0.6026], ["Ga", 0.8289, 0.1631, 0.6022], ["N", 0.1611, 0.6634, 0.5886], ["N", 0.3294, 0.9966, 0.588], ["N", 0.1611, 0.1625, 0.5884], ["N", 0.3302, 0.4992, 0.5889], ["N", 0.494, 0.8292, 0.5886], ["N", 0.4944, 0.3301, 0.5889], ["N", 0.6593, 0.6621, 0.5888], ["N", 0.826, 0.9963, 0.5874], ["N", 0.6624, 0.1647, 0.5884], ["N", 0.8262, 0.496, 0.5878], ["N", 0.9938, 0.8283, 0.5888], ["N", 0.9951, 0.3312, 0.5888], ["Ga", 0.1662, 0.6662, 0.5468], ["Ga", 0.3329, 0.9995, 0.5463], ["Ga", 0.166, 0.1664, 0.5464], ["Ga", 0.3335, 0.5004, 0.5469], ["Ga", 0.4991, 0.8325, 0.5466], ["Ga", 0.4997, 0.3335, 0.5467], ["Ga", 0.6657, 0.6658, 0.5469], ["Ga", 0.8322, 0.9997, 0.5461], ["Ga", 0.6664, 0.1668, 0.5466], ["Ga", 0.8326, 0.4997, 0.5464], ["Ga", 0.9991, 0.8323, 0.5467], ["Ga", 0.9994, 0.3333, 0.5468], ["N", 0.0, 0.5, 0.5327], ["N", 0.1667, 0.8333, 0.5327], ["N", 0.0, 0.0, 0.5327], ["N", 0.1667, 0.3333, 0.5327], ["N", 0.3333, 0.6667, 0.5327], ["N", 0.3333, 0.1667, 0.5327], ["N", 0.5, 0.5, 0.5327], ["N", 0.6667, 0.8333, 0.5327], ["N", 0.5, 0.0, 0.5327], ["N", 0.6667, 0.3333, 0.5327], ["N", 0.8333, 0.6667, 0.5327], ["N", 0.8333, 0.1667, 0.5327], ["Ga", 0.0, 0.5, 0.4907], ["Ga", 0.1667, 0.8333, 0.4907], ["Ga", 0.0, 0.0, 0.4907], ["Ga", 0.1667, 0.3333, 0.4907], ["Ga", 0.3333, 0.6667, 0.4907], ["Ga", 0.3333, 0.1667, 0.4907], ["Ga", 0.5, 0.5, 0.4907], ["Ga", 0.6667, 0.8333, 0.4907], ["Ga", 0.5, 0.0, 0.4907], ["Ga", 0.6667, 0.3333, 0.4907], ["Ga", 0.8333, 0.6667, 0.4907], ["Ga", 0.8333, 0.1667, 0.4907], ["N", 0.1667, 0.6667, 0.4769], ["N", 0.3333, 1.0, 0.4769], ["N", 0.1667, 0.1667, 0.4769], ["N", 0.3333, 0.5, 0.4769], ["N", 0.5, 0.8333, 0.4769], ["N", 0.5, 0.3333, 0.4769], ["N", 0.6667, 0.6667, 0.4769], ["N", 0.8333, 1.0, 0.4769], ["N", 0.6667, 0.1667, 0.4769], ["N", 0.8333, 0.5, 0.4769], ["N", 0.0, 0.8333, 0.4769], ["N", 1.0, 0.3333, 0.4769], ["Ga", 0.1667, 0.6667, 0.4349], ["Ga", 0.3333, 1.0, 0.4349], ["Ga", 0.1667, 0.1667, 0.4349], ["Ga", 0.3333, 0.5, 0.4349], ["Ga", 0.5, 0.8333, 0.4349], ["Ga", 0.5, 0.3333, 0.4349], ["Ga", 0.6667, 0.6667, 0.4349], ["Ga", 0.8333, 1.0, 0.4349], ["Ga", 0.6667, 0.1667, 0.4349], ["Ga", 0.8333, 0.5, 0.4349], ["Ga", 0.0, 0.8333, 0.4349], ["Ga", 1.0, 0.3333, 0.4349], ["N", 0.0, 0.5, 0.4212], ["N", 0.1667, 0.8333, 0.4212], ["N", 0.0, 0.0, 0.4212], ["N", 0.1667, 0.3333, 0.4212], ["N", 0.3333, 0.6667, 0.4212], ["N", 0.3333, 0.1667, 0.4212], ["N", 0.5, 0.5, 0.4212], ["N", 0.6667, 0.8333, 0.4212], ["N", 0.5, 0.0, 0.4212], ["N", 0.6667, 0.3333, 0.4212], ["N", 0.8333, 0.6667, 0.4212], ["N", 0.8333, 0.1667, 0.4212], ["Ga", 0.0, 0.5, 0.3792], ["Ga", 0.1667, 0.8333, 0.3792], ["Ga", 0.0, 0.0, 0.3792], ["Ga", 0.1667, 0.3333, 0.3792], ["Ga", 0.3333, 0.6667, 0.3792], ["Ga", 0.3333, 0.1667, 0.3792], ["Ga", 0.5, 0.5, 0.3792], ["Ga", 0.6667, 0.8333, 0.3792], ["Ga", 0.5, 0.0, 0.3792], ["Ga", 0.6667, 0.3333, 0.3792], ["Ga", 0.8333, 0.6667, 0.3792], ["Ga", 0.8333, 0.1667, 0.3792], ["N", 0.1667, 0.6667, 0.3654], ["N", 0.3333, 1.0, 0.3654], ["N", 0.1667, 0.1667, 0.3654], ["N", 0.3333, 0.5, 0.3654], ["N", 0.5, 0.8333, 0.3654], ["N", 0.5, 0.3333, 0.3654], ["N", 0.6667, 0.6667, 0.3654], ["N", 0.8333, 1.0, 0.3654], ["N", 0.6667, 0.1667, 0.3654], ["N", 0.8333, 0.5, 0.3654], ["N", 0.0, 0.8333, 0.3654], ["N", 1.0, 0.3333, 0.3654], ["H", 0.3333, 1.0, 0.3436], ["H", 0.1667, 0.1667, 0.3436], ["H", 0.3333, 0.5, 0.3436], ["H", 0.5, 0.8333, 0.3436], ["H", 0.6667, 0.6667, 0.3436], ["H", 0.6667, 0.1667, 0.3436], ["H", 0.8333, 0.5, 0.3436], ["H", 0.0, 0.8333, 0.3436], ["H", 1.0, 0.3333, 0.3436], ["Ga", 0.0082, 0.5023, 0.0002], ["Ga", 0.1714, 0.8363, 0.0011], ["Ga", 0.0053, 0.0031, 1.0], ["Ga", 0.1722, 0.3369, 0.0009], ["Ga", 0.3429, 0.6753, 0.0025], ["Ga", 0.3416, 0.1723, 0.0009], ["Ga", 0.504, 0.5029, 0.9989], ["Ga", 0.674, 0.8381, 0.9991], ["Ga", 0.5046, 0.0072, 0.0001], ["Ga", 0.6716, 0.3375, 0.9993], ["Ga", 0.8367, 0.6687, 0.998], ["Ga", 0.8387, 0.1689, 0.9995], ["N", 0.1714, 0.6693, 0.0142], ["N", 0.3375, 0.0037, 0.0143], ["N", 0.1734, 0.1707, 0.0139], ["N", 0.3394, 0.5047, 0.0139], ["N", 0.5085, 0.8425, 0.0143], ["N", 0.5073, 0.3389, 0.014], ["N", 0.6711, 0.6689, 0.0126], ["N", 0.8397, 0.004, 0.0136], ["N", 0.673, 0.1719, 0.0133], ["N", 0.8404, 0.5032, 0.0126], ["N", 0.0016, 0.8342, 0.0134], ["N", 0.0051, 0.3361, 0.014], ["Ga", 0.1668, 0.6668, 0.056], ["Ga", 0.3341, 0.0006, 0.0559], ["Ga", 0.1674, 0.167, 0.0557], ["Ga", 0.3344, 0.5003, 0.0558], ["Ga", 0.5019, 0.8353, 0.0558], ["Ga", 0.5012, 0.3344, 0.0556], ["Ga", 0.6674, 0.6669, 0.0549], ["Ga", 0.834, 0.0005, 0.0554], ["Ga", 0.6677, 0.1675, 0.0553], ["Ga", 0.8341, 0.5006, 0.055], ["Ga", 0.9994, 0.8331, 0.0553], ["Ga", 0.0004, 0.3336, 0.0557], ["N", 0.0, 0.5, 0.0695], ["N", 0.1667, 0.8333, 0.0695], ["N", 0.0, 0.0, 0.0695], ["N", 0.1667, 0.3333, 0.0695], ["N", 0.3333, 0.6667, 0.0695], ["N", 0.3333, 0.1667, 0.0695], ["N", 0.5, 0.5, 0.0695], ["N", 0.6667, 0.8333, 0.0695], ["N", 0.5, 0.0, 0.0695], ["N", 0.6667, 0.3333, 0.0695], ["N", 0.8333, 0.6667, 0.0695], ["N", 0.8333, 0.1667, 0.0695], ["Ga", 0.0, 0.5, 0.1115], ["Ga", 0.1667, 0.8333, 0.1115], ["Ga", 0.0, 0.0, 0.1115], ["Ga", 0.1667, 0.3333, 0.1115], ["Ga", 0.3333, 0.6667, 0.1115], ["Ga", 0.3333, 0.1667, 0.1115], ["Ga", 0.5, 0.5, 0.1115], ["Ga", 0.6667, 0.8333, 0.1115], ["Ga", 0.5, 0.0, 0.1115], ["Ga", 0.6667, 0.3333, 0.1115], ["Ga", 0.8333, 0.6667, 0.1115], ["Ga", 0.8333, 0.1667, 0.1115], ["N", 0.1667, 0.6667, 0.1252], ["N", 0.3333, 1.0, 0.1252], ["N", 0.1667, 0.1667, 0.1252], ["N", 0.3333, 0.5, 0.1252], ["N", 0.5, 0.8333, 0.1252], ["N", 0.5, 0.3333, 0.1252], ["N", 0.6667, 0.6667, 0.1252], ["N", 0.8333, 1.0, 0.1252], ["N", 0.6667, 0.1667, 0.1252], ["N", 0.8333, 0.5, 0.1252], ["N", 0.0, 0.8333, 0.1252], ["N", 1.0, 0.3333, 0.1252], ["Ga", 0.1667, 0.6667, 0.1672], ["Ga", 0.3333, 1.0, 0.1672], ["Ga", 0.1667, 0.1667, 0.1672], ["Ga", 0.3333, 0.5, 0.1672], ["Ga", 0.5, 0.8333, 0.1672], ["Ga", 0.5, 0.3333, 0.1672], ["Ga", 0.6667, 0.6667, 0.1672], ["Ga", 0.8333, 1.0, 0.1672], ["Ga", 0.6667, 0.1667, 0.1672], ["Ga", 0.8333, 0.5, 0.1672], ["Ga", 0.0, 0.8333, 0.1672], ["Ga", 1.0, 0.3333, 0.1672], ["N", 0.0, 0.5, 0.1809], ["N", 0.1667, 0.8333, 0.1809], ["N", 0.0, 0.0, 0.1809], ["N", 0.1667, 0.3333, 0.1809], ["N", 0.3333, 0.6667, 0.1809], ["N", 0.3333, 0.1667, 0.1809], ["N", 0.5, 0.5, 0.1809], ["N", 0.6667, 0.8333, 0.1809], ["N", 0.5, 0.0, 0.1809], ["N", 0.6667, 0.3333, 0.1809], ["N", 0.8333, 0.6667, 0.1809], ["N", 0.8333, 0.1667, 0.1809], ["Ga", 0.0, 0.5, 0.2229], ["Ga", 0.1667, 0.8333, 0.2229], ["Ga", 0.0, 0.0, 0.2229], ["Ga", 0.1667, 0.3333, 0.2229], ["Ga", 0.3333, 0.6667, 0.2229], ["Ga", 0.3333, 0.1667, 0.2229], ["Ga", 0.5, 0.5, 0.2229], ["Ga", 0.6667, 0.8333, 0.2229], ["Ga", 0.5, 0.0, 0.2229], ["Ga", 0.6667, 0.3333, 0.2229], ["Ga", 0.8333, 0.6667, 0.2229], ["Ga", 0.8333, 0.1667, 0.2229], ["N", 0.1667, 0.6667, 0.2367], ["N", 0.3333, 1.0, 0.2367], ["N", 0.1667, 0.1667, 0.2367], ["N", 0.3333, 0.5, 0.2367], ["N", 0.5, 0.8333, 0.2367], ["N", 0.5, 0.3333, 0.2367], ["N", 0.6667, 0.6667, 0.2367], ["N", 0.8333, 1.0, 0.2367], ["N", 0.6667, 0.1667, 0.2367], ["N", 0.8333, 0.5, 0.2367], ["N", 0.0, 0.8333, 0.2367], ["N", 1.0, 0.3333, 0.2367], ["H", 0.3333, 1.0, 0.2586], ["H", 0.1667, 0.1667, 0.2586], ["H", 0.3333, 0.5, 0.2586], ["H", 0.5, 0.8333, 0.2586], ["H", 0.6667, 0.6667, 0.2586], ["H", 0.6667, 0.1667, 0.2586], ["H", 0.8333, 0.5, 0.2586], ["H", 0.0, 0.8333, 0.2586], ["H", 1.0, 0.3333, 0.2586], ["O", 0.0337, 0.5068, 0.9588], ["Ga", 0.7851, 0.4709, 0.7216], ["O", 0.6378, 0.6152, 0.8318], ["O", 0.1065, 0.2807, 0.7407], ["O", 0.7919, 0.1635, 0.7409], ["O", 0.1714, 0.8384, 0.9619], ["In", 0.3224, 0.9942, 0.7226], ["Ga", 0.522, 0.8583, 0.9475], ["In", 0.9722, 0.8168, 0.7091], ["O", 0.8971, 0.0317, 0.8982], ["Ga", 0.3463, 0.5455, 0.7772], ["Ga", 0.8218, 0.4984, 0.6619], ["In", 0.8093, 0.5984, 0.819], ["O", 0.809, 0.14, 0.6412], ["O", 0.4041, 0.2557, 0.8006], ["In", 0.099, 0.6386, 0.7577], ["Ga", 0.5171, 0.538, 0.8635], ["In", 0.1457, 0.7506, 0.8289], ["O", 0.6186, 0.1493, 0.7988], ["In", 0.6669, 0.166, 0.6681], ["In", 0.0075, 0.9217, 0.8728], ["In", 0.3024, 0.4835, 0.6708], ["Ga", 0.3453, 0.3493, 0.9367], ["O", 0.3022, 0.1586, 0.744], ["O", 0.8205, 0.6431, 0.7375], ["In", 0.4853, 0.8227, 0.6701], ["Ga", 0.7601, 0.1174, 0.8125], ["O", 0.4826, 0.4809, 0.644], ["O", 0.3635, 0.0477, 0.9108], ["O", 0.9869, 0.9882, 0.7402], ["O", 0.668, 0.8464, 0.9603], ["O", 0.7858, 0.1608, 0.8518], ["O", 0.2392, 0.6398, 0.8122], ["O", 0.4923, 0.3266, 0.9141], ["In", 0.1896, 0.4758, 0.8828], ["O", 0.7966, 0.6335, 0.6413], ["O", 0.1574, 0.0105, 0.6956], ["Ga", 0.9349, 0.182, 0.8739], ["O", 0.9573, 0.6384, 0.6898], ["In", 0.8439, 0.3349, 0.9354], ["O", 0.1268, 0.8324, 0.7443], ["O", 0.9692, 0.1413, 0.6922], ["O", 0.184, 0.3522, 0.9609], ["O", 0.4838, 0.6507, 0.6888], ["Ga", 0.054, 0.2319, 0.7775], ["Ga", 0.157, 0.1596, 0.7218], ["O", 0.1905, 0.6529, 0.9125], ["In", 0.011, 0.166, 0.9359], ["Ga", 0.4493, 0.3091, 0.7626], ["O", 0.4706, 0.4884, 0.761], ["In", 0.2383, 0.2481, 0.8283], ["O", 0.9886, 0.3117, 0.9052], ["Ga", 0.3307, 0.9894, 0.6596], ["O", 0.1763, 0.8407, 0.6417], ["O", 0.5874, 0.8436, 0.8463], ["In", 0.664, 0.5286, 0.9309], ["O", 0.5069, 0.0135, 0.9599], ["O", 0.4915, 0.6997, 0.7972], ["O", 0.6648, 0.4836, 0.6904], ["O", 0.6715, 0.3341, 0.959], ["O", 0.8043, 0.3494, 0.6918], ["In", 0.8037, 0.9931, 0.7228], ["In", 0.1871, 0.0091, 0.9386], ["O", 0.9373, 0.4636, 0.7406], ["O", 0.0919, 0.2987, 0.8518], ["O", 0.0774, 0.1059, 0.7986], ["O", 0.8574, 0.5174, 0.9103], ["O", 0.9243, 0.264, 0.7968], ["Ga", 0.517, 0.1775, 0.9372], ["O", 0.0238, 0.0169, 0.9607], ["O", 0.861, 0.1866, 0.9601], ["O", 0.9755, 0.5105, 0.641], ["Ga", 0.7079, 0.8146, 0.8204], ["In", 0.3367, 0.8568, 0.8957], ["O", 0.3608, 0.1795, 0.9611], ["In", 0.1379, 0.6597, 0.6684], ["O", 0.8286, 0.7683, 0.7925], ["Ga", 0.2221, 0.5431, 0.9432], ["O", 0.1466, 0.5013, 0.6924], ["In", 0.0601, 0.4414, 0.8197], ["O", 0.3579, 0.6956, 0.9628], ["Ga", 0.8192, 0.9929, 0.661], ["Ga", 0.3526, 0.1909, 0.8839], ["O", 0.7159, 0.9547, 0.795], ["Ga", 0.9182, 0.5566, 0.8733], ["In", 0.6843, 0.8518, 0.8857], ["O", 0.1708, 0.3274, 0.6409], ["O", 0.3157, 0.8513, 0.6892], ["In", 0.6727, 0.6659, 0.758], ["O", 0.4896, 0.9935, 0.6417], ["O", 0.3001, 0.6588, 0.7552], ["O", 0.6666, 0.2002, 0.9113], ["O", 0.4648, 0.1318, 0.6877], ["O", 0.2107, 0.3906, 0.7966], ["O", 0.2893, 0.2967, 0.6919], ["O", 0.2135, 0.9243, 0.8026], ["In", 0.6597, 0.6608, 0.669], ["O", 0.639, 0.8154, 0.7411], ["O", 0.3201, 0.1451, 0.6418], ["In", 0.0225, 0.6802, 0.9363], ["O", 0.0623, 0.5362, 0.8592], ["O", 0.9668, 0.7221, 0.8525], ["O", 0.3343, 0.8414, 0.8515], ["O", 0.1968, 0.0809, 0.8582], ["O", 0.8391, 0.8994, 0.8505], ["O", 0.7698, 0.4386, 0.8501], ["In", 0.6654, 0.2431, 0.8691], ["In", 0.1379, 0.1465, 0.6619], ["O", 0.4649, 0.143, 0.8577], ["O", 0.0716, 0.8487, 0.9071], ["In", 0.5072, 0.8482, 0.7663], ["O", 0.3167, 0.6626, 0.6433], ["O", 0.8161, 0.8498, 0.6898], ["O", 0.2069, 0.1899, 0.915], ["O", 0.4964, 0.4865, 0.9593], ["O", 0.3924, 0.3504, 0.8612], ["O", 0.4793, 0.008, 0.7511], ["O", 0.6715, 0.9935, 0.6875], ["O", 0.5212, 0.8599, 0.9082], ["O", 0.3109, 0.4841, 0.917], ["O", 0.6232, 0.3289, 0.7488], ["In", 0.0516, 0.9275, 0.7776], ["Ga", 0.4062, 0.7251, 0.8345], ["O", 0.837, 0.6522, 0.9581], ["In", 0.4802, 0.3187, 0.6708], ["O", 0.6605, 0.8306, 0.6417], ["In", 0.4114, 0.0832, 0.8159], ["In", 0.9752, 0.3317, 0.712], ["O", 0.6592, 0.3282, 0.6426], ["O", 0.9693, 0.9959, 0.64], ["Ga", 0.6498, 0.1786, 0.7575], ["O", 0.6386, 0.6387, 0.8943], ["O", 0.9846, 0.593, 0.7999], ["O", 0.3731, 0.5807, 0.8586]]}, "definitions": "The barrier for holes is the channel's valence edge less the insulator's, and that for electrons is the insulator's conduction edge less the channel's. By our own rule, the glass's valence edge passes over one filled level for every 20 anions, which in oxides usually puts it 0.2 to 0.7 eV under the highest, and with nitrogen can put it further. Its conduction edge passes over up to as many empty levels that are spread over fewer than ten atoms.", "run_times": ["r²SCAN and HSE06 on the channel's crystal (4 atoms): 11 s on 16 vCPUs (Intel Xeon).", "melt, quench and vibrations of the glass with PET-MAD, 6 runs (120 atoms): 2,836 to 3,031 s each on 4 vCPUs (AMD EPYC).", "r²SCAN relaxation of the glass in the DFT code, 6 runs (120 atoms): 208 to 765 s each on 16 vCPUs (Intel Xeon).", "levels of the glass in the DFT code, once with HSE06 and twice with dielectric-dependent PBE0, 6 runs (120 atoms): 506 to 1,258 s each on 16 vCPUs (Intel Xeon).", "melt and quench of the insulator on the channel with PET-MAD, 10 runs (302 atoms): 1,080 to 1,969 s each on 16 vCPUs (AMD EPYC).", "r²SCAN relaxation of the stack in the DFT code, 10 runs (392 atoms): 511 to 1,556 s each on 16 vCPUs (Intel Xeon)."]}